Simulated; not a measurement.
{"film": "amorphous Ga–Zn oxide (Ga:Zn = 2:1)", "defect": "two H in an oxygen vacancy", "method": "Plane-wave PAW DFT in VASP 6.6.1, with the potentials In_d, Ga_d_GW, Zn, O and H, at 450 eV, in a periodic amorphous cell of about 72 metal atoms, made self-consistent at the one k-point (¼, ¼, ¼). Each run begins with a rough one in PBEsol, which in a charged cell gives a BRMIX warning, as it starts from neutral atoms. Every run is a single point at a structure that r²SCAN relaxed in our DFT code, in a cell that a learned potential had quenched. A defect's structure is a minimum from a search about one site. It needn't be the lowest there, nor its charge the stable one. The cell has one defect for about 100 O, and a uniform background cancels any charge. Its O are matched to the perfect film's by the least movement, which also names any vacant site, and a distance from the defect is from the nearest of that site and its H. r²SCAN and LAK are meta-GGAs, and HSE06 is a screened hybrid. A quadrupole coupling, as NMR sees it, is C_Q = eQV_zz/h, where V_zz is the largest principal value in size of the electric field gradient at the nucleus, with the atoms at rest and no spin. η is that tensor's asymmetry, from 0 to 1, and near 1 the sign of C_Q means little. Q is 2.85783 for ²H, −25.58 for ¹⁷O, 772 for ¹¹⁵In, 107 for ⁷¹Ga and 122 for ⁶⁷Zn, in mb (Pyykkö, Mol. Phys. 116, 1328, 2018), the last good to 8%. The cores are frozen, so their polarisation is left out. The atoms described are any H, any hydroxyl's O, the nearest metal to any H on metal and, where electrons are trapped, the nearby metal or pair of metals whose spheres gain most s electrons in r²SCAN. Beside an H, those must also match the metals that hold the electrons in our DFT code. If that leaves no O or no metal, the most changed one is added, which is that within 4 Å whose 1s level the defect moves most, up or down. In, Ga and Zn count as bonded to O within 2.65, 2.35 and 2.5 Å, and to H within 2.45, 2.2 and 2.25, and H to O within 1.3.", "film's_making": "The film is modelled by 8 cubic, periodic and stoichiometric cells of 168 atoms, with no surface and no hydrogen of their own. A learned potential cooled each from a melt, at 10 K/ps from 1,900 to 700 K, at no pressure. r²SCAN relaxed the cells to zero pressure, though a cube keeps a shear stress of about 1 GPa, and aged them: it put a vacancy (neutral, and +2) or a proton at each O, or a hydride beside each metal atom, relaxed, undid that and relaxed again, and kept any form that was over 0.04 eV lower with no O–O or metal–metal bond. A wider search can still find lower ones. A sputtered or ALD film isn't made so, and its structure may differ.", "known_errors": "Against PySCF's r²SCAN with all electrons in 11 small molecules, the gradients at In, Ga and Zn were on average 10 to 12% too small with the usual potentials, and 2 to 4% with semicore ones, which free the next s and p shells. With either they were about 4% too small at O, and 3% too large at H. In four cells of amorphous InGaZnO₄, semicore potentials raised In's by 10%, Ga's by 9% and Zn's by 4%. No value here is corrected for that. In five defects' cells with the usual potentials, a cutoff of 600 eV or four k-points moved an element's in r²SCAN by under 1% on average. No larger cell was tried, and no second code has repeated a film.", "lab_check": "Against seven measured couplings of Zn, Ga and O in crystalline oxides and hydroxides, r²SCAN's median miss was 20%, which misses our bar of 15%, LAK's 20% and HSE06's 18%. r²SCAN's were 20 to 26% too small at three Ga, 43% at the one Zn, and up to 17% too large at three O. With semicore potentials, which we tried afterwards, its median miss was 18%. We found none at In or H, or in a film.", "series": "Quadrupole couplings: pairs of H in oxygen vacancies in amorphous Ga–Zn oxide (Ga:Zn = 2:1)", "cell": {"name": "cell 1, site 114", "atoms_with_no_defect": "Ga48 Zn24 O96", "side_Å": 12.83, "film's_density_g/cm³": 5.08}, "charge": "+2", "hydrogen_is": "one H on metal and a hydroxyl", "metals_about_the_vacant_site_in_the_perfect_film": "Ga3", "atoms_within_4_Å_of_the_defect_or_described_below,_by_their_numbers_in_this_cell,_xyz_in_Å": "the vacant site: 0.32 0.02 -0.29; H 167: 0.00 0.00 0.00; H 168: -1.62 0.67 -2.52; O 109: -0.95 1.37 -2.58; Ga 45: 0.04 1.52 -0.83; Ga 20: -1.19 -1.32 0.03; O 159: 1.47 0.73 -1.89; Ga 33: 0.61 0.85 -3.55; O 147: -1.38 -1.67 -1.77; O 151: -3.80 -0.48 -2.89; O 139: -2.26 -0.28 1.19; O 84: -1.55 2.06 0.00; Ga 32: 2.69 -0.58 -1.40; O 165: -3.34 2.75 -2.59; Ga 35: -2.76 2.49 -4.34; O 86: -0.35 -2.65 0.96; O 161: 0.32 -0.85 -4.20; Ga 30: -1.91 1.48 1.76; Ga 4: -2.96 -2.09 -2.72; O 136: 1.92 -2.22 -1.70; Ga 37: -2.73 3.13 -0.91; O 73: -2.83 1.04 -5.41; O 133: 3.30 -0.77 0.39; O 149: 0.87 3.16 -0.54; Zn 58: 0.22 -2.33 -2.73; O 112: -0.50 2.23 2.69; O 145: 1.06 2.29 -4.54; O 117: -1.51 3.80 -4.79", "about_this_form": ["The perfect film here is a lower form of the cell, to which the search for this defect led.", "The film doesn't go back once this defect is undone, so its changes include a lasting rearrangement."], "nuclei": [{"nucleus": "²H of atom 167", "is": "an H on metal", "neighbours_(and_how_many_O_each_metal_has)": "Ga at 1.74 Å (4 O), Ga at 1.78 Å (4 O); nearest O at 2.50 and 2.57 Å", "C_Q_MHz": {"r²SCAN": 0.063, "LAK": 0.066, "HSE06": 0.066}, "η": {"r²SCAN": 0.21, "LAK": 0.2, "HSE06": 0.22}}, {"nucleus": "²H of atom 168", "is": "a hydroxyl's H", "neighbours_(and_how_many_O_each_metal_has)": "nearest O at 0.975 and 2.47 Å; its O has Ga at 1.91 Å (4 O), Ga at 2.02 Å (4 O)", "C_Q_MHz": {"r²SCAN": 0.271, "LAK": 0.272, "HSE06": 0.272}, "η": {"r²SCAN": 0.04, "LAK": 0.04, "HSE06": 0.04}}, {"nucleus": "¹⁷O of atom 109", "is": "a hydroxyl's O", "neighbours_(and_how_many_O_each_metal_has)": "Ga at 1.91 Å (4 O), Ga at 2.02 Å (4 O); H at 0.975 Å", "from_the_defect_Å": 0.97, "in_the_perfect_film": "Ga at 1.87 Å (4 O), Ga at 1.87 Å (4 O), Ga at 1.89 Å (4 O)", "moved_from_there_Å": 0.45, "in_the_perfect_film_in_r²SCAN": {"C_Q_MHz": 6.12, "η": 0.47}, "C_Q_MHz": {"r²SCAN": -6.28, "LAK": -6.5, "HSE06": -6.28}, "η": {"r²SCAN": 0.6, "LAK": 0.56, "HSE06": 0.61}}, {"nucleus": "⁷¹Ga of atom 45", "is": "the nearest metal to an H on metal", "neighbours": "O at 1.86, 1.88, 1.95 and 2.02 Å; H at 1.74 Å; nearest metal Ga at 2.86 Å", "from_the_defect_Å": 1.63, "in_the_perfect_film": "O at 1.82, 1.83, 1.87 and 1.87 Å; nearest metal Ga at 3.06 Å", "moved_from_there_Å": 0.28, "in_the_perfect_film_in_r²SCAN": {"C_Q_MHz": 11.5, "η": 0.87}, "C_Q_MHz": {"r²SCAN": 23.9, "LAK": 24.1, "HSE06": 24.9}, "η": {"r²SCAN": 0.3, "LAK": 0.29, "HSE06": 0.29}}], "other_atoms_within_4_Å": {"columns": "the atom (and its neighbours), its distance from the defect in Å, C_Q in MHz in the perfect film in r²SCAN, the same here in r²SCAN, LAK and HSE06, and η here in r²SCAN", "rows": ["Ga 20 (4 O and 1 H, was 4 O) 1.78 18.1 23.5 23.8 24.5 0.45", "O 159 (Ga3) 2.10 5.64 5.73 5.43 5.90 0.30", "Ga 33 (4 O) 2.46 -11.1 20.6 20.7 21.7 0.88", "O 147 (Ga2Zn) 2.47 6.36 5.85 5.49 6.01 0.45", "O 151 (Ga2, was Ga2Zn) 2.49 -5.66 -6.04 -5.64 -6.30 0.25", "O 139 (Ga3) 2.57 5.91 5.80 5.36 6.03 0.41", "O 84 (Ga3) 2.58 5.79 5.72 5.33 5.92 0.19", "Ga 32 (4 O) 2.69 11.3 -9.3 -9.2 -9.6 0.83", "O 165 (Ga2Zn) 2.70 4.48 5.24 4.89 5.44 0.76", "Ga 35 (4 O) 2.82 -10.8 26.8 27.1 28.0 0.91", "O 86 (Ga3) 2.84 4.71 4.66 4.31 4.86 0.91", "O 161 (Ga2Zn) 2.98 6.63 6.31 5.87 6.54 0.12", "Ga 30 (4 O, was 5 O) 2.99 -18.7 -15.9 -15.8 -16.3 0.91", "Ga 4 (4 O) 3.07 19.8 20.7 20.7 21.5 0.65", "O 136 (Ga2Zn) 3.10 5.66 5.66 5.25 5.87 0.27", "Ga 37 (4 O) 3.14 15.6 15.0 14.9 15.6 0.61", "O 73 (Ga2Zn) 3.16 -5.79 -5.75 -5.47 -5.93 0.76", "O 133 (Ga3) 3.16 5.78 5.41 4.95 5.63 0.41", "O 149 (Ga2Zn) 3.20 6.19 5.68 5.21 5.92 0.51", "Zn 58 (4 O) 3.39 -18.8 -15.8 -16.0 -16.2 0.23", "O 112 (Ga2Zn) 3.53 3.94 4.55 4.35 4.64 0.70", "O 145 (GaZn2) 3.73 5.16 5.07 4.71 5.24 0.75", "O 117 (GaZn3) 3.87 3.48 4.78 4.38 4.97 0.62"]}, "run_times": ["r²SCAN ground state, with core levels and field gradients, in VASP, 2 runs (168 to 169 atoms): 530 to 591 s each on 16 vCPUs (AMD EPYC).", "LAK ground state, with core levels and field gradients, in VASP (169 atoms): 420 s on 16 vCPUs (AMD EPYC).", "HSE06 ground state, with core levels and field gradients, in VASP (169 atoms): 2,889 s on 16 vCPUs (AMD EPYC)."]}